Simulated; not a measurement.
{"formula": "Ti3Ir4In", "space_group": "P4/mmm", "property": "optical response and colour of a metal", "method": {"name": "r²SCAN", "program": "dft", "known_error": "In our tests on 21 metals, its reflectance near 633 nm missed the measured one by 4 percentage points in the median, but by 19 to 28 in copper, TiN and AuAl₂, and in an earlier test by 38 in VN."}, "notes": ["The spectrum is that of independent particles, without local fields or spin–orbit coupling. The free electrons' damping isn't calculated, but taken as 0.1 eV. The transitions between bands are smeared by 0.1 eV, and their lifetimes, which would smooth peaks and dips, are left out.", "A reflectance is a flat surface's at normal incidence, and the colour is that of its mirror reflection in daylight. They and ε are means over polarisations. The film is free-standing and has that mean ε, and the sunlight is AM1.5G. The sphere is far smaller than the wavelength, and a value for a range is a mean over photon energy. The dip is the lowest clear local minimum from 390 to 750 nm, and its place is only rough.", "The lowest plasmon is taken as the first energy at which ε₁ rises through zero with an ε₂ under 2, or under 5 if that zero is sharp. The strongest peak of energy loss can lie far higher. Over 8 eV ε₁ often grazes zero, so the plasmon can be many eV wide, and another zero could have counted. Its energy hasn't been tested against measurement."], "structure": {"cell": {"a": 4.147, "c": 7.123}, "sites": [["Ti", "1a", 0, 0, 0], ["Ti", "1b", 0, 0, 0.5], ["Ti", "1c", 0.5, 0.5, 0], ["Ir", "4i", 0, 0.5, 0.2402], ["In", "1d", 0.5, 0.5, 0.5]], "relaxed_in": "r²SCAN", "starting_structure": "a calculated one from the Alexandria database"}, "values": {"unscreened_plasma_energy_of_free_electrons_eV": 4.18, "least_unscreened_plasma_energy_over_polarisations_eV": 2.82, "polarisation_of_plasmon_and_onset": "along c", "lowest_plasmon_eV": 13.11, "interband_onset_eV": null, "reflectance_percent": {"450 nm": 58, "550 nm": 56, "633 nm": 50, "650 nm": 50}, "permittivity_at_633_nm": {"ε1": 16, "ε2": 24}, "dip_in_reflectance": {"wavelength_nm": 650, "reflectance_percent": 50}, "interband_ε2": {"0.5 eV": 29, "0.75 eV": 26, "1 eV": 31, "1.25 eV": 21, "1.5 eV": 20, "2 eV": 24, "3 eV": 26, "5 eV": 12}, "colour_CIELAB": {"L*": 79, "a*": -3, "b*": -3, "C*": 5}, "sunlight_absorbed_by_an_opaque_piece_percent": 43, "daylight_through_a_10_nm_film_percent": 14, "width_of_hyperbolic_range_eV": 0.0, "absorption_of_a_small_sphere_in_water_um2_per_um3": {"400 to 700 nm": 7.9, "700 to 1350 nm": 4.0}, "mean_interband_ε2_from_800_to_2500_nm": 25}, "ground_state": {"method": "r²SCAN", "program": "dft", "energy_above_hull_meV_per_atom": 38, "magnetic_order": "none"}, "notes_on_the_results": {"notes": ["The free electrons' plasma energy is 4.18 eV (2.8 across c and 6.0 along c). The plasmon is given for light polarised along c, where the crystal conducts best. That polarisation's ε₁ first rises through zero at 1.70 eV, but with an ε₂ of 13 that is too damped to count as a plasmon. The lowest zero that is sharp, or has little loss, is the plasmon at 13.11 eV.", "Up to 8 eV, the mean ε₂ of the transitions between bands has local peaks of 32 at 0.9 eV and 35 at 2.4 eV. For light polarised along c, the ε₂ of the transitions between bands is already over 1 at 0.3 eV, the lowest energy that is looked at, so no onset is given. A clear window, in which it stays under 1 just above the plasmon, is looked for only where the plasmon lies under 5 eV.", "At 633 nm, by axis, ε is 20 + 29i across c and 8.7 + 14i along c. Depending on the polarisation, it reflects 55% across c and 42% along c, a contrast of 13 points.", "Between 0.5 and 5 eV, a small sphere of it in water absorbs with its most prominent peak at 1.72 eV, where its cross-section for each volume is 6.6 μm² per μm³ and ε is 0.54 + 12i for the polarisation that absorbs most. By 5 eV that cross-section has risen further, to 42. The sphere's plasmon needs ε₁ near −3.5 and a small ε₂.", "From 2.82 eV to 3.99 eV, ε₁ is negative for one polarisation and positive for another, and that is the widest of several such stretches. But to count as hyperbolic it has to be larger in size than ε₂ in both, and no such range is 0.05 eV wide. Within that stretch it comes nearest at 2.96 eV, where ε is −4.6 + 30i across c and 3.6 + 23i along c."]}, "run_times": {"this_property": ["r²SCAN single point with independent-particle optics (8 atoms, 486 k-points, 135 bands, k·p interpolation between the k-points): 1.9 min on 4 vCPUs (AMD EPYC)."]}}